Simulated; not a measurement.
{"formula": "SmPO4", "space_group": "P2_1/c", "property": "the electronic and static permittivities, Born charges and optical vibrations at Γ", "method": {"name": "the dielectric response, starting from the crystal as relaxed in HSE06+D3", "program": "our DFT code", "run_in": "HSE06+D3", "as_run": ["Our DFT code calculated the response to a field and the vibrations at Γ by perturbation theory in HSE06+D3, for the relaxed crystal. The force constants come from a coarser k-mesh than usual, and are corrected by the change that r²SCAN shows between the two."], "by_quantity": ["birefringence: HSE06+D3, of the electrons alone, at long wavelengths; in size", "refractive index: HSE06+D3, of the electrons alone, at long wavelengths"], "in_general": "Perturbation theory gives the electronic permittivity and, except in most magnets, the Born charges. Where it can't take the ground state's functional, another stands in. Harmonic vibrations give the ions' part. Against measurements, r²SCAN's electronic permittivity was typically 5% off (HSE06's 2%), at worst 31% high or 66% low, and the top frequency 3%. Across 120 crystals, r²SCAN's static permittivity was typically 4% off below 20, and 21% above. Our DFT code gives the electrons' response and force constants. A repeat uses VASP. Our own scripts take slopes where runs give only forces or Berry phases, impose symmetry and sum rules, find the modes, and apply Gonze and Lee's formulas.", "caveats": ["Our PAW files hold the 4f electrons of Sm in the core, as those of a trivalent ion, so its 4f moments and levels are left out unless a method treats that shell by name."]}, "notes": ["Our DFT code calculated the response to a field and the vibrations at Γ by perturbation theory in HSE06+D3, for the relaxed crystal. The force constants come from a coarser k-mesh than usual, and are corrected by the change that r²SCAN shows between the two."], "structure": {"cell": {"a": 6.308, "b": 6.848, "c": 7.989, "beta": 126.19}, "sites": [["Sm", "4e", 0.1832, 0.1557, 0.2812], ["P", "4e", 0.3112, 0.6617, 0.1978], ["O", "4e", 0.119, 0.6646, 0.6173], ["O", "4e", 0.188, 0.5033, 0.2503], ["O", "4e", 0.3398, 0.6028, 0.0271], ["O", "4e", 0.4077, 0.2107, 0.1211]], "relaxed_in": "HSE06+D3", "starting_structure": "a measured one from the Crystallography Open Database"}, "values": {"electronic_permittivity": 3.2, "static_permittivity": 10.6, "refractive_index": 1.788, "birefringence": 0.061, "lowest_optical_vibration_at_Γ_in_cm⁻¹": 88, "highest_vibration_at_Γ_without_the_longitudinal_shift_in_cm⁻¹": 1137, "highest_vibration_at_Γ_with_the_longitudinal_shift_in_cm⁻¹": 1217}, "notes_on_the_results": {"notes": ["Electronic permittivity ε∞, with the ions held: 3.13 along b, and from 3.12 to 3.34 in the plane of a and c, with a mean of 3.20. Well below the gap and above the vibrations, the mean gives a refractive index of 1.788, and the birefringence is 0.061.", "Born charges in e, as means over directions: Sm +4.05, P +3.60 (principal values +3.30, +3.42 and +4.10), O1 −1.94 (principal values −2.55, −1.77 and −1.49), O2 −1.92 (principal values −2.78, −1.89 and −1.09), O3 −1.92 (principal values −2.67, −1.83 and −1.25), O4 −1.88 (principal values −2.64, −1.94 and −1.07).", "Static permittivity, with the ions free and the cell held: 9.38 along b, and from 9.89 to 12.5 in the plane of a and c, with a mean of 10.6. Of the 7.41 that the ions add to the mean, 1.15 comes from the vibration at 191 cm⁻¹ (kinetic energy 62% O and 29% Sm), 1.13 from that at 213 cm⁻¹ (62% O and 33% Sm) and 1.08 from that at 170 cm⁻¹ (66% O and 24% Sm). The lowest vibration that adds 0.1 or more is at 95 cm⁻¹ (85% Sm and 12% O), and adds 0.12. The polar vibrations' mean frequency, weighted by what each adds and taken over inverse squares, is 185 cm⁻¹.", "Optical vibrations at Γ, without the longitudinal shift, run from 88 to 1137 cm⁻¹, and number 69. The lowest one's kinetic energy is 75% Sm and 22% O, and the highest one's 59% O and 41% P. With the field that a long polar wave brings, the highest frequency in any direction is 1217 cm⁻¹."]}, "run_times": {"this_calculation": ["Our DFT code, HSE06+D3 DFPT Γ-point phonons with their ground state (24 atoms, 20 k-points): 69 min on 16 vCPUs (Intel Xeon).", "Our DFT code, r²SCAN DFPT Γ-point phonons with their ground state, 2 runs (24 atoms): 4.4 min (20 k-points) and 7.2 min (36 k-points) on 16 vCPUs (Intel Xeon).", "Our DFT code, HSE06 single point (24 atoms, 12 k-points): 98 s on 16 vCPUs (Intel Xeon).", "Our DFT code, HSE06 DFPT permittivity and Born charges with their ground state (24 atoms, 12 k-points): 8.4 min on 16 vCPUs (Intel Xeon).", "Together these used 24 vCPU-hours."]}}